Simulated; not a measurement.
{"material": "amorphous Si₀.₈Sr₀.₂O₁.₈ on 3C-SiC", "family": "amorphous insulators on silicon, germanium and other cubic channels", "design": {"channel": "3C-SiC", "host": "Si", "guest": "Sr", "share": 0.2, "nitrogen": 0}, "what": "one cell of amorphous Si₀.₈Sr₀.₂O₁.₈", "formula": "Sr8O72Si32", "method": "Quenched from the melt with the learned potential PET-MAD, which also gave the vibrations, and relaxed with its cell in r²SCAN (our DFT code). The gap with vibrations is from one snapshot, so its difference from the gap at rest is noisy. A gap is at Γ. It passes over one filled level for every 20 anions, and up to as many empty ones that are spread over fewer than ten atoms. The optical permittivity is from r²SCAN in VASP.", "check_against_measurements": {"summary": "This method failed its check, against internal photoemission from one group on 12 channels and photoemission from seven groups on silicon. Between channels, a change in the insulator's conduction edge over the channel's valence edge was 0.68 eV off (root mean square), where 0.5 was allowed and predicting no change gives 0.70. A change of insulator was 0.69 eV off for electrons, against 0.64, and 0.87 for holes, against 0.92. Without silica, both were about twice as far off as predicting no change. Against internal photoemission, the conduction edges of insulators other than silica lay 0.5 eV too low on silicon, on average, and 0.5 eV too high on germanium. Barriers for holes were 0.7 eV too high on average, and Al₂O₃'s and HfO₂'s on silicon 0.9 to 2.3 eV too high. Nine of the alloy channels weren't compared, SiGe among them. The channel's gap, which the barrier for electrons subtracts, is unchecked, as are the density, the permittivity and the bonds.", "properties": {}}, "caveats": ["By our own rule, a cell is partly crystallised if its cations' strongest Bragg peak is over half a perfect crystal's. Glassy ones have 0.15 to 0.4 of it, and some lie between.", "The hybrid's gaps of these glasses can miss those of real films by about 2 eV either way. Silica's is 9.9 eV against a measured 8.9 (Afanas'ev and Stesmans, 2000)."], "quench_ps": 13.8, "partly_crystallised": false, "density_g_cm3": 2.366, "optical_permittivity_zz": 2.1, "gap_ev": {"r2scan": 4.847, "hse06": 5.784, "dielectric_dependent_pbe0": 8.698, "dielectric_dependent_pbe0_with_vibrations": 8.561}, "cations": {"Si": {"anions_around": 4.031, "median_bond_angstrom": 1.627}, "Sr": {"anions_around": 5.875, "median_bond_angstrom": 2.56}}, "largest_force_left_ev_angstrom": 0.059, "structure_from_learned_potential": {"lattice_angstrom": [[12.322, 0.0, 0.0], [0.0, 12.322, 0.0], [0.0, 0.0, 12.322]], "sites_fractional": [["O", 0.2804, 0.3458, 0.7033], ["O", 0.4835, 0.1076, 0.4111], ["O", 0.7175, 0.1133, 0.172], ["Si", 0.0285, 0.1883, 0.5245], ["O", 0.2701, 0.4492, 0.0848], ["Sr", 0.2208, 0.636, 0.1723], ["Si", 0.245, 0.439, 0.954], ["O", 0.6354, 0.6989, 0.6479], ["Sr", 0.4804, 0.2968, 0.3933], ["O", 0.4524, 0.4185, 0.7963], ["O", 0.4447, 0.6561, 0.9523], ["O", 0.8113, 0.4409, 0.2071], ["O", 0.7278, 0.441, 0.0098], ["O", 0.309, 0.7903, 0.8244], ["O", 0.0406, 0.1652, 0.3979], ["Si", 0.711, 0.5222, 0.2397], ["Si", 0.2074, 0.09, 0.9874], ["Sr", 0.1138, 0.7956, 0.8932], ["O", 0.3798, 0.9879, 0.7583], ["Si", 0.2854, 0.8433, 0.487], ["O", 0.6065, 0.2882, 0.0825], ["Si", 0.76, 0.0447, 0.6697], ["Si", 0.3055, 0.1869, 0.1863], ["Si", 0.7346, 0.7132, 0.0791], ["O", 0.739, 0.6411, 0.1882], ["O", 0.1219, 0.2754, 0.5681], ["O", 0.9455, 0.4403, 0.0415], ["O", 0.4739, 0.8076, 0.6951], ["Si", 0.0686, 0.9987, 0.0841], ["O", 0.8244, 0.2689, 0.0855], ["O", 0.7259, 0.3393, 0.4888], ["O", 0.2133, 0.5746, 0.5396], ["Si", 0.8782, 0.8736, 0.9813], ["O", 0.0503, 0.0735, 0.5879], ["O", 0.8844, 0.0449, 0.7122], ["O", 0.3017, 0.4637, 0.2909], ["Sr", 0.1575, 0.4245, 0.4179], ["O", 0.6012, 0.4772, 0.1788], ["Si", 0.8535, 0.6597, 0.8696], ["O", 0.9001, 0.7839, 0.8853], ["O", 0.808, 0.6436, 0.7494], ["Si", 0.3608, 0.8629, 0.7254], ["O", 0.2716, 0.1418, 0.6476], ["O", 0.3163, 0.3165, 0.5015], ["O", 0.7469, 0.5336, 0.5745], ["Si", 0.0231, 0.5286, 0.9817], ["Si", 0.8358, 0.8656, 0.5273], ["Si", 0.6767, 0.4623, 0.4879], ["Si", 0.2034, 0.6688, 0.45], ["O", 0.4412, 0.8584, 0.9738], ["O", 0.6184, 0.9586, 0.9668], ["O", 0.2336, 0.1006, 0.8609], ["Si", 0.3606, 0.7571, 0.9488], ["O", 0.4109, 0.1994, 0.7927], ["Si", 0.7889, 0.2238, 0.5064], ["Si", 0.5564, 0.7216, 0.7479], ["O", 0.7865, 0.1585, 0.3954], ["O", 0.2977, 0.1488, 0.0617], ["O", 0.4869, 0.9365, 0.2872], ["O", 0.1186, 0.452, 0.9303], ["O", 0.3228, 0.0919, 0.2705], ["O", 0.2584, 0.7463, 0.0231], ["O", 0.1918, 0.9654, 0.0366], ["O", 0.8415, 0.9008, 0.4035], ["Si", 0.4495, 0.537, 0.8821], ["Si", 0.9959, 0.9832, 0.6728], ["O", 0.0706, 0.9341, 0.7628], ["O", 0.6107, 0.7779, 0.8533], ["O", 0.3312, 0.7247, 0.4439], ["O", 0.3164, 0.9522, 0.4243], ["O", 0.9557, 0.5783, 0.8781], ["Sr", 0.9116, 0.1702, 0.2462], ["O", 0.9981, 0.9075, 0.0192], ["Si", 0.7556, 0.6522, 0.6287], ["O", 0.0679, 0.624, 0.0535], ["Sr", 0.0407, 0.9547, 0.3969], ["O", 0.8224, 0.9791, 0.9326], ["O", 0.7014, 0.1531, 0.9542], ["Sr", 0.3942, 0.5124, 0.6078], ["O", 0.7293, 0.1545, 0.6038], ["O", 0.3966, 0.2891, 0.1933], ["O", 0.6988, 0.5196, 0.3685], ["O", 0.7693, 0.6455, 0.97], ["Si", 0.323, 0.1044, 0.7637], ["O", 0.8179, 0.8162, 0.0827], ["O", 0.293, 0.3237, 0.915], ["Si", 0.6056, 0.4184, 0.0583], ["O", 0.5169, 0.469, 0.9787], ["Si", 0.7063, 0.1989, 0.0776], ["O", 0.6158, 0.7656, 0.0653], ["O", 0.9131, 0.2481, 0.5501], ["O", 0.5489, 0.4527, 0.5064], ["O", 0.9541, 0.8911, 0.5836], ["O", 0.2897, 0.8592, 0.617], ["Si", 0.2508, 0.2644, 0.6011], ["Si", 0.5697, 0.8381, 0.9656], ["Si", 0.7054, 0.033, 0.9049], ["Si", 0.3654, 0.3222, 0.8044], ["O", 0.1422, 0.6219, 0.3468], ["Si", 0.4109, 0.0188, 0.3479], ["O", 0.3123, 0.5294, 0.888], ["O", 0.8166, 0.7361, 0.5499], ["O", 0.0809, 0.1206, 0.0244], ["O", 0.4974, 0.6045, 0.7708], ["O", 0.6834, 0.0355, 0.7761], ["Sr", 0.6652, 0.006, 0.333], ["Si", 0.2958, 0.38, 0.1956], ["O", 0.0314, 0.0078, 0.2057], ["O", 0.2066, 0.2781, 0.2112], ["Si", 0.8303, 0.4006, 0.082], ["O", 0.743, 0.938, 0.5922], ["O", 0.158, 0.8004, 0.4674]]}, "structure_after_r2scan": {"lattice_angstrom": [[12.725, -0.068, -0.196], [-0.068, 12.381, 0.56], [-0.196, 0.56, 12.287]], "sites_fractional": [["O", 0.2655, 0.3336, 0.7028], ["O", 0.472, 0.1327, 0.4012], ["O", 0.7117, 0.1056, 0.1809], ["Si", 0.041, 0.1795, 0.5145], ["O", 0.2394, 0.4379, 0.0794], ["Sr", 0.2124, 0.6137, 0.1712], ["Si", 0.223, 0.4393, 0.9464], ["O", 0.6188, 0.704, 0.6466], ["Sr", 0.467, 0.3203, 0.3764], ["O", 0.4262, 0.416, 0.8056], ["O", 0.4371, 0.6459, 0.9531], ["O", 0.8115, 0.4243, 0.1995], ["O", 0.7151, 0.4398, 0.0063], ["O", 0.3064, 0.7944, 0.8357], ["O", 0.0383, 0.1455, 0.3929], ["Si", 0.7184, 0.5048, 0.2324], ["Si", 0.2072, 0.073, 0.9822], ["Sr", 0.1152, 0.7861, 0.9084], ["O", 0.3945, 0.9876, 0.7697], ["Si", 0.292, 0.86, 0.5042], ["O", 0.6026, 0.2788, 0.0842], ["Si", 0.7777, 0.0558, 0.6757], ["Si", 0.3073, 0.1716, 0.1668], ["Si", 0.7421, 0.7041, 0.0677], ["O", 0.7502, 0.6228, 0.1759], ["O", 0.142, 0.2609, 0.5424], ["O", 0.9276, 0.4417, 0.0222], ["O", 0.4585, 0.8049, 0.697], ["Si", 0.0659, 0.9915, 0.0807], ["O", 0.8141, 0.2627, 0.0788], ["O", 0.7667, 0.3678, 0.5183], ["O", 0.2452, 0.5791, 0.5525], ["Si", 0.8789, 0.8776, 0.9782], ["O", 0.0579, 0.0696, 0.5959], ["O", 0.8969, 0.035, 0.7209], ["O", 0.2745, 0.4278, 0.2852], ["Sr", 0.169, 0.4473, 0.44], ["O", 0.6063, 0.4607, 0.18], ["Si", 0.8495, 0.6797, 0.857], ["O", 0.8865, 0.8047, 0.874], ["O", 0.8011, 0.6678, 0.7369], ["Si", 0.3594, 0.8686, 0.7356], ["O", 0.2905, 0.1381, 0.647], ["O", 0.3322, 0.3315, 0.5115], ["O", 0.7347, 0.5634, 0.5632], ["Si", 0.0111, 0.5318, 0.971], ["Si", 0.8334, 0.8933, 0.5242], ["Si", 0.6895, 0.4694, 0.4884], ["Si", 0.2364, 0.682, 0.4632], ["O", 0.449, 0.8451, 0.9775], ["O", 0.6223, 0.9474, 0.9549], ["O", 0.2333, 0.0735, 0.8552], ["Si", 0.363, 0.75, 0.9572], ["O", 0.3957, 0.1993, 0.8156], ["Si", 0.8104, 0.2467, 0.5099], ["Si", 0.5446, 0.719, 0.7472], ["O", 0.781, 0.1971, 0.398], ["O", 0.3001, 0.135, 0.0445], ["O", 0.497, 0.9419, 0.3321], ["O", 0.1018, 0.4634, 0.9156], ["O", 0.3351, 0.0731, 0.2516], ["O", 0.2676, 0.7367, 0.0348], ["O", 0.1871, 0.9526, 0.0501], ["O", 0.8467, 0.9446, 0.4017], ["Si", 0.4343, 0.5315, 0.8867], ["Si", 0.9999, 0.9752, 0.677], ["O", 0.0734, 0.9149, 0.7652], ["O", 0.6017, 0.7732, 0.8479], ["O", 0.3517, 0.7494, 0.475], ["O", 0.3177, 0.9717, 0.436], ["O", 0.9534, 0.6048, 0.8682], ["Sr", 0.8937, 0.1426, 0.2555], ["O", 0.9983, 0.902, 0.0161], ["Si", 0.7382, 0.6754, 0.6192], ["O", 0.0608, 0.6128, 0.0509], ["Sr", 0.0493, 0.9479, 0.3968], ["O", 0.8229, 0.9916, 0.9497], ["O", 0.6876, 0.1478, 0.9588], ["Sr", 0.421, 0.5011, 0.6093], ["O", 0.7603, 0.174, 0.6139], ["O", 0.381, 0.2848, 0.1766], ["O", 0.7112, 0.5106, 0.3601], ["O", 0.7724, 0.6475, 0.9578], ["Si", 0.3292, 0.0978, 0.7716], ["O", 0.8238, 0.8047, 0.0764], ["O", 0.2623, 0.3234, 0.9132], ["Si", 0.6002, 0.4099, 0.0592], ["O", 0.5052, 0.459, 0.9837], ["Si", 0.6991, 0.1921, 0.0792], ["O", 0.6246, 0.7505, 0.058], ["O", 0.9387, 0.2515, 0.536], ["O", 0.5664, 0.4436, 0.5001], ["O", 0.9494, 0.894, 0.5865], ["O", 0.2817, 0.8812, 0.6309], ["Si", 0.2616, 0.2605, 0.5975], ["Si", 0.5719, 0.8284, 0.9593], ["Si", 0.7069, 0.0349, 0.9086], ["Si", 0.3418, 0.318, 0.8129], ["O", 0.1886, 0.6379, 0.3544], ["Si", 0.4137, 0.0278, 0.3568], ["O", 0.3007, 0.5296, 0.8905], ["O", 0.7887, 0.769, 0.5367], ["O", 0.0859, 0.1093, 0.0061], ["O", 0.4915, 0.5985, 0.7757], ["O", 0.6996, 0.0447, 0.7771], ["Sr", 0.655, 0.0368, 0.3636], ["Si", 0.2704, 0.3553, 0.1861], ["O", 0.0265, 0.9998, 0.1996], ["O", 0.2002, 0.2425, 0.1898], ["Si", 0.8208, 0.3944, 0.0726], ["O", 0.7504, 0.9654, 0.5886], ["O", 0.1748, 0.8028, 0.476]]}, "run_times": ["r²SCAN and HSE06 on the channel's crystal in our DFT code (8 atoms): 9 s on 16 vCPUs (AMD EPYC).", "melt, quench and vibrations of the glass with PET-MAD, 6 runs (112 atoms): 2,653 to 2,902 s each on 4 vCPUs (AMD EPYC).", "r²SCAN relaxation of the glass in our DFT code, 6 runs (112 atoms): 242 to 534 s each on 16 vCPUs (AMD EPYC, Intel Xeon).", "levels of the glass in our DFT code, once with HSE06 and twice with dielectric-dependent PBE0, 6 runs (112 atoms): 227 to 497 s each on 16 vCPUs (AMD EPYC, Intel Xeon).", "melt and quench of the insulator on the channel with PET-MAD, 10 runs (234 atoms): 713 to 1,819 s each on 16 vCPUs (AMD EPYC, Intel Xeon).", "r²SCAN relaxation of the stack in our DFT code, 10 runs (234 atoms): 74 to 204 s each on 16 vCPUs (AMD EPYC, Intel Xeon)."]}